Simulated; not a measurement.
{"formula": "K2LiCoH6", "space_group": "P-3m1", "property": "phonon spectrum", "method": {"name": "harmonic phonons by finite displacements in r²SCAN", "program": "The DFT code for the forces and phonopy 4.13 for the interpolation, with our own scripts for the force constants and sums", "known_error": "In our tests of r²SCAN on insulators without moments, the highest optical frequency at Γ, without any longitudinal shift, was typically 1.3% from the measured one (91 crystals) and the entropy at 298 K 1.2% (62), with nine in ten within about 6 and 4%, but one soft polar mode was 30% too low."}, "notes": ["The force constants are from frozen waves at 6 distinct wavevectors, on a superlattice that is at least 11 Å across.", "The LO–TO splitting is from Born charges and ε∞ found by perturbation theory with r²SCAN.", "The sums over the modes are given whether or not the crystal survives to each temperature, and leave out anharmonicity and thermal expansion.", "An instability between the calculated wavevectors could be missed, as could a weak one to a uniform strain.", "The Debye temperature is that of a Debye spectrum with the same mean frequency, and can lie far from the usual one, which rests on the sound waves.", "The dispersion's lines are in the reciprocal axes of the conventional cell, and run from Γ up to the wave that doubles the primitive cell. A point with * is interpolated, which is least sure for the lowest branches, and can make a real mode imaginary. At ζ = 0 the longitudinal modes have their shift for that direction.", "The remaining notes are on the crystal's structure and ground state.", "The gap in r²SCAN is typically 20 to 30% too narrow, by our tests."], "structure": {"cell": {"a": 5.583, "c": 4.694}, "sites": [["K", "2d", "1/3", "2/3", 0.276], ["Li", "1a", 0, 0, 0], ["Co", "1b", 0, 0, 0.5], ["H", "6i", 0.1315, 0.8685, 0.6913]], "relaxed_in": "r²SCAN", "starting_structure": "a calculated one, made by putting other elements into a structure from the Materials Project or the Crystallography Open Database and relaxing it with the learned potential PET-OMat"}, "values": {"has_imaginary_modes": false, "highest_frequency_cm-1": 1758, "optical_frequencies_at_gamma_cm-1": [98, 100, 136, 136, 154, 154, 317, 317, 427, 551, 609, 609, 773, 829, 829, 932, 932, 961, 961, 999, 1032, 1523, 1538, 1538, 1732, 1732, 1755], "frequencies_at_zone_boundary_cm-1": {"M": [47, 77, 81, 86, 106, 123, 152, 157, 160, 319, 325, 436, 551, 611, 616, 774, 826, 829, 933, 933, 959, 962, 997, 1032, 1480, 1541, 1622, 1731, 1747, 1754], "A": [59, 59, 88, 112, 120, 120, 158, 158, 236, 281, 281, 437, 558, 625, 625, 770, 832, 832, 918, 918, 961, 961, 992, 1040, 1516, 1516, 1626, 1738, 1738, 1754], "L": [80, 85, 90, 110, 132, 135, 154, 155, 223, 283, 289, 447, 548, 627, 632, 771, 829, 832, 917, 918, 959, 963, 990, 1030, 1513, 1541, 1572, 1739, 1750, 1758]}, "dispersion_cm-1": {"(ζ, 0, 0)": {"ζ = 0": [0, 0, 0, 98, 100, 136, 136, 154, 211, 317, 324, 427, 551, 609, 609, 773, 829, 829, 932, 933, 961, 961, 999, 1032, 1523, 1538, 1623, 1732, 1732, 1755], "ζ = 1/4*": [29, 51, 79, 91, 100, 123, 130, 156, 196, 318, 324, 431, 551, 610, 613, 774, 827, 829, 933, 933, 960, 962, 998, 1032, 1501, 1539, 1622, 1732, 1741, 1754], "ζ = 1/2": [47, 77, 81, 86, 106, 123, 152, 157, 160, 319, 325, 436, 551, 611, 616, 774, 826, 829, 933, 933, 959, 962, 997, 1032, 1480, 1541, 1622, 1731, 1747, 1754]}, "(ζ, ζ, 0)": {"ζ = 0": [0, 0, 0, 98, 100, 136, 136, 154, 211, 317, 324, 427, 551, 609, 609, 773, 829, 829, 932, 933, 961, 961, 999, 1032, 1523, 1538, 1623, 1732, 1732, 1755], "ζ = 1/3*": [45, 79, 79, 107, 114, 114, 150, 150, 159, 322, 322, 437, 550, 614, 614, 775, 827, 827, 933, 933, 961, 961, 997, 1032, 1475, 1577, 1577, 1744, 1744, 1753], "ζ = 1/2": [47, 77, 81, 86, 106, 123, 152, 157, 160, 319, 325, 436, 551, 611, 616, 774, 826, 829, 933, 933, 959, 962, 997, 1032, 1480, 1541, 1622, 1731, 1747, 1754]}, "(0, 0, ζ)": {"ζ = 0": [0, 0, 0, 98, 136, 136, 141, 154, 154, 317, 317, 427, 585, 609, 609, 773, 829, 829, 932, 932, 961, 961, 1007, 1032, 1538, 1538, 1631, 1732, 1732, 1755], "ζ = 1/4": [34, 34, 74, 106, 130, 130, 156, 156, 187, 300, 300, 432, 572, 617, 617, 771, 830, 830, 925, 925, 961, 961, 998, 1037, 1527, 1527, 1629, 1735, 1735, 1754], "ζ = 1/2": [59, 59, 88, 112, 120, 120, 158, 158, 236, 281, 281, 437, 558, 625, 625, 770, 832, 832, 918, 918, 961, 961, 992, 1040, 1516, 1516, 1626, 1738, 1738, 1754]}}, "density_of_states": {"bin_width_cm-1": 100, "percent_of_modes": [11, 18, 4, 4, 3, 3, 7, 3, 7, 17, 3, 0, 0, 0, 1, 8, 1, 10]}, "mean_frequency_cm-1": 734, "mean_frequency_by_element_cm-1": {"K": 113, "Li": 392, "Co": 221, "H": 1084}, "debye_temperature_of_the_mean_frequency_K": 1408, "widest_gap_cm-1": 435, "branch_groups": [{"branches": 9, "range_cm-1": [0, 236], "kinetic_energy_percent": {"K": 66, "Co": 30}}, {"branches": 2, "range_cm-1": [281, 325], "kinetic_energy_percent": {"Li": 88}}, {"branches": 1, "range_cm-1": [427, 448], "kinetic_energy_percent": {"H": 100}}, {"branches": 1, "range_cm-1": [547, 585], "kinetic_energy_percent": {"Li": 91}}, {"branches": 2, "range_cm-1": [609, 632], "kinetic_energy_percent": {"H": 95}}, {"branches": 1, "range_cm-1": [770, 775], "kinetic_energy_percent": {"H": 100}}, {"branches": 2, "range_cm-1": [826, 832], "kinetic_energy_percent": {"H": 97}}, {"branches": 2, "range_cm-1": [917, 933], "kinetic_energy_percent": {"H": 99}}, {"branches": 2, "range_cm-1": [959, 963], "kinetic_energy_percent": {"H": 100}}, {"branches": 1, "range_cm-1": [990, 1007], "kinetic_energy_percent": {"H": 95}}, {"branches": 1, "range_cm-1": [1028, 1040], "kinetic_energy_percent": {"H": 98}}, {"branches": 3, "range_cm-1": [1475, 1631], "kinetic_energy_percent": {"H": 96}}, {"branches": 3, "range_cm-1": [1731, 1758], "kinetic_energy_percent": {"H": 100}}], "zero_point_energy_meV_per_atom": 136.5, "vibrational_free_energy_meV_per_atom": {"50 K": 136, "100 K": 135, "200 K": 126, "298 K": 113, "600 K": 49, "1000 K": -80}, "vibrational_entropy_J_per_K_mol_atoms": {"50 K": 1.7, "100 K": 5.0, "200 K": 10.5, "298 K": 14.9, "600 K": 25.7, "1000 K": 36.1}, "isochoric_heat_capacity_J_per_K_mol_atoms": {"50 K": 3.3, "100 K": 6.3, "200 K": 9.7, "298 K": 12.5, "600 K": 18.5, "1000 K": 21.9}, "isochoric_specific_heat_at_298_K_J_per_g_K": 0.832, "mean_on_site_force_constant_N_per_m": {"K": 34, "Li": 74, "Co": 463, "H": 81}, "rms_displacement_along_one_axis_at_298_K_Å": {"K": 0.149, "Li": 0.138, "Co": 0.112, "H": 0.175}, "rms_displacement_along_one_axis_at_0_K_Å": {"K": 0.066, "Li": 0.088, "Co": 0.048, "H": 0.14}, "rms_displacement_by_axis_at_298_K_Å": {"K": {"c": 0.172, "perpendicular to c": 0.135}, "Li": {"c": 0.123, "perpendicular to c": 0.145}, "Co": {"c": 0.113, "perpendicular to c": 0.112}, "H": {"c": 0.172, "perpendicular to c": 0.176}}}, "ground_state": {"method": "r²SCAN", "program": "dft", "energy_above_hull_meV_per_atom": 0, "magnetic_order": "none"}, "notes_on_the_results": {"notes": ["The optical frequencies at Γ are without the shift of the longitudinal modes, which takes none above the highest.", "The zone's boundary is listed only where a wave doubles the cell. The softest mode there has 66% of its kinetic energy on Co and 20% on K, and moves the atoms mostly along c."]}, "run_times": {"this_property": ["r²SCAN single point, 11 runs (10 atoms, 144 k-points): 9 to 21 s each on 4 vCPUs (Intel Xeon), summing to 3.0 min.", "r²SCAN single point, 37 runs: from 6 s (20 atoms, 72 k-points) to 29 s (40 atoms, 36 k-points) on 16 vCPUs, summing to 9.5 min.", "r²SCAN DFPT permittivity and Born charges with their ground state (10 atoms, 150 k-points, further k-points of its own for the field's response): 10 s on 16 vCPUs (Intel Xeon).", "phonopy, phonon spectrum and thermal properties from given force constants (10 atoms): 3 s on 4 vCPUs (AMD EPYC).", "phonopy, phonon density of states from given force constants (10 atoms): 2 s on 4 vCPUs (AMD EPYC).", "phonopy, phonon dispersion from given force constants (10 atoms): 1 s on 4 vCPUs (AMD EPYC).", "Together these used 2.8 vCPU-hours."]}}